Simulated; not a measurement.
{"formula": "FrZnVF6", "space_group": "Imma", "property": "Bader charges", "method": {"name": "r²SCAN+U (U = 1 eV on V), with Bader's analysis of the density", "program": "our DFT code", "known_error": "In our tests on over 100 crystals, our DFT code's and VASP's mean charges of an element differed by 0.01 e in the median, and by about 0.3 e at most, in perchlorates, where our DFT code's match a calculation with all the electrons."}, "notes": ["A Bader charge is not an oxidation state: in a salt it's usually smaller, and in an alloy it also counts how the atoms share the space.", "Our own script averages the atoms' charges, and gives any maximum of the density on a bond between two like atoms of a non-metal or metalloid to those atoms.", "The values leave out spin–orbit coupling.", "The remaining notes are on the crystal's structure and ground state.", "Nearly all the compounds of Fr from which the hull is built are copies of like elements' compounds, so a missing competing phase is likelier than usual.", "In our tests on five chlorides and bromides, the gap in r²SCAN with a U was up to 1.5 eV too narrow. We have tested no fluoride, whose gap may be several eV too narrow.", "r²SCAN+U can choose the wrong magnetic order, or give one to a crystal that really has none."], "values": {"mean_charges_e": {"Fr": 0.96, "Zn": 1.54, "V": 2.13, "F": -0.77}, "mean_basin_volumes_Å3": {"Fr": 41.1, "Zn": 8.5, "V": 7.7, "F": 14.4}}, "structure": {"cell": {"a": 7.318, "b": 7.501, "c": 10.461}, "sites": [["Fr", "4e", 0, 0.25, 0.6217], ["Zn", "4c", 0.25, 0.25, 0.25], ["V", "4a", 0, 0, 0], ["F", "4e", 0, 0.25, 0.3202], ["F", "4e", 0, 0.25, 0.9352], ["F", "16j", 0.1869, 0.0518, 0.1226]], "relaxed_in": "r²SCAN+U (U = 1 eV on V)", "starting_structure": "a guess, made by putting other elements into another crystal's structure, with its cell estimated from like compounds, by learned potentials and a fit to DFT's volumes"}, "ground_state": {"method": "r²SCAN+U", "program": "our DFT code", "energy_above_hull_meV_per_atom": 0, "magnetic_order": "antiferromagnetic"}, "run_times": {"this_property": ["Our DFT code, r²SCAN+U single point with Bader charges (18 atoms, 5×5×5 k-mesh, spin-polarised): 18 s on 16 vCPUs (AMD EPYC)."]}}